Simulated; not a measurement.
{"formula": "CdO", "space_group": "I4/mcm", "property": "phonon spectrum", "method": {"name": "harmonic phonons by finite displacements in r²SCAN", "program": "The DFT code for the forces and phonopy 4.13 for the interpolation, with our own scripts for the force constants and sums", "known_error": "In our tests of r²SCAN on insulators without moments, the highest optical frequency at Γ, without any longitudinal shift, was typically 1.3% from the measured one (91 crystals) and the entropy at 298 K 1.2% (62), with nine in ten within about 6 and 4%, but one soft polar mode was 30% too low."}, "notes": ["The force constants are from frozen waves at 4 distinct wavevectors, on a superlattice that is at least 9 Å across. The softest waves were calculated again with more k-points.", "On a superlattice under 10 Å across the displacements may be off by 5% or more, since it has few of the long waves on which they rest.", "The sums over the modes are given whether or not the crystal survives to each temperature, and leave out anharmonicity and thermal expansion.", "An instability between the calculated wavevectors could be missed, as could a weak one to a uniform strain.", "The Debye temperature is that of a Debye spectrum with the same mean frequency, and can lie far from the usual one, which rests on the sound waves.", "The dispersion's lines are in the reciprocal axes of the conventional cell, and run from Γ up to the wave that doubles the primitive cell. A point with * is interpolated, which is least sure for the lowest branches, and can make a real mode imaginary. On a superlattice under 10 Å across, a low mode with * can be off by half or more, as one was in our test of HfVGe. Without the LO–TO splitting, its longitudinal modes may be too low at ζ = 0, and any interpolated point is less sure.", "Wavevectors q are in the reciprocal axes of the conventional cell. After ≡ comes the shortest equivalent one.", "The remaining notes are on the crystal's structure and ground state.", "The gap of an oxide of Zn, Cd, In or tetravalent Sn in r²SCAN is often half the real one."], "caution": "Some of these results are doubtful; see the notes after them.", "structure": {"cell": {"a": 7.647, "c": 4.698}, "sites": [["Cd", "8h", 0.1504, 0.6504, 0], ["O", "8h", 0.3531, 0.8531, 0]], "relaxed_in": "r²SCAN", "starting_structure": "a calculated one from the Alexandria database"}, "values": {"has_imaginary_modes": false, "highest_frequency_cm-1": 519, "optical_frequencies_at_gamma_cm-1": [47, 91, 124, 124, 124, 145, 145, 159, 199, 258, 266, 298, 330, 330, 350, 353, 353, 414, 414, 491, 502], "frequencies_at_zone_boundary_cm-1": {"q = (0, 0, 1) ≡ (1, 0, 0)": [16, 85, 85, 91, 92, 92, 96, 116, 130, 130, 151, 198, 248, 304, 304, 313, 342, 342, 353, 393, 447, 467, 467, 512], "q = (1/2, 1/2, 0)": [25, 36, 61, 85, 101, 102, 125, 132, 136, 141, 145, 185, 255, 280, 304, 316, 326, 354, 372, 378, 411, 472, 496, 519], "q = (1/2, 0, 1/2)": [75, 75, 84, 84, 100, 100, 119, 119, 162, 162, 202, 202, 225, 225, 292, 292, 296, 296, 389, 389, 453, 453, 500, 500]}, "dispersion_cm-1": {"(ζ, 0, 0)": {"ζ = 0": [0, 0, 0, 47, 91, 124, 124, 124, 145, 145, 159, 199, 258, 266, 298, 330, 330, 350, 353, 353, 414, 414, 491, 502], "ζ = 1/4*": [22, 26, 45, 46, 94, 111, 122, 128, 135, 137, 175, 191, 262, 263, 301, 334, 335, 342, 350, 368, 415, 424, 496, 505], "ζ = 1/2*": [35, 50, 51, 82, 99, 101, 116, 118, 120, 144, 170, 189, 257, 274, 313, 319, 341, 342, 357, 381, 422, 447, 496, 509], "ζ = 3/4*": [24, 72, 74, 89, 91, 103, 106, 113, 124, 144, 149, 195, 251, 290, 308, 327, 330, 343, 359, 390, 436, 463, 481, 511], "ζ = 1": [16, 85, 85, 91, 92, 92, 96, 116, 130, 130, 151, 198, 248, 304, 304, 313, 342, 342, 353, 393, 447, 467, 467, 512]}, "(ζ, ζ, 0)": {"ζ = 0": [0, 0, 0, 47, 91, 124, 124, 124, 145, 145, 159, 199, 258, 266, 298, 330, 330, 350, 353, 353, 414, 414, 491, 502], "ζ = 1/8*": [8, 19, 35, 46, 92, 115, 124, 132, 132, 143, 169, 195, 260, 264, 299, 330, 339, 339, 353, 363, 414, 420, 494, 504], "ζ = 1/4*": [16, 36, 43, 69, 96, 104, 119, 124, 137, 141, 175, 185, 261, 266, 304, 325, 330, 353, 356, 371, 413, 437, 496, 511], "ζ = 3/8*": [22, 39, 52, 92, 95, 100, 117, 124, 137, 140, 162, 184, 257, 274, 311, 312, 328, 354, 368, 376, 411, 460, 496, 518], "ζ = 1/2": [25, 36, 61, 85, 101, 102, 125, 132, 136, 141, 145, 185, 255, 280, 304, 316, 326, 354, 372, 378, 411, 472, 496, 519]}, "(0, 0, ζ)": {"ζ = 0": [0, 0, 0, 47, 91, 124, 124, 124, 145, 145, 159, 199, 258, 266, 298, 330, 330, 350, 353, 353, 414, 414, 491, 502], "ζ = 1/4*": [51, 51, 67, 86, 88, 108, 108, 120, 149, 169, 169, 210, 281, 283, 283, 291, 291, 323, 355, 355, 435, 435, 491, 500], "ζ = 1/2*": [71, 77, 77, 94, 100, 100, 117, 124, 151, 178, 178, 214, 224, 232, 232, 274, 315, 363, 363, 397, 453, 453, 468, 506], "ζ = 3/4*": [44, 71, 71, 97, 99, 99, 100, 110, 153, 153, 167, 207, 256, 266, 266, 271, 343, 359, 359, 403, 452, 462, 462, 510], "ζ = 1": [16, 85, 85, 91, 92, 92, 96, 116, 130, 130, 151, 198, 248, 304, 304, 313, 342, 342, 353, 393, 447, 467, 467, 512]}}, "density_of_states": {"bin_width_cm-1": 40, "percent_of_modes": [2, 11, 18, 9, 9, 4, 8, 10, 7, 7, 3, 6, 8]}, "mean_frequency_cm-1": 240, "mean_frequency_by_element_cm-1": {"Cd": 128, "O": 352}, "debye_temperature_of_the_mean_frequency_K": 461, "widest_gap_cm-1": 0, "zero_point_energy_meV_per_atom": 44.7, "vibrational_free_energy_meV_per_atom": {"50 K": 44, "100 K": 41, "200 K": 25, "298 K": 0, "600 K": -117, "1000 K": -330}, "vibrational_entropy_J_per_K_mol_atoms": {"50 K": 3.3, "100 K": 9.5, "200 K": 20.3, "298 K": 28.5, "600 K": 44.7, "1000 K": 57.1}, "isochoric_heat_capacity_J_per_K_mol_atoms": {"50 K": 6.0, "100 K": 12.1, "200 K": 19.0, "298 K": 21.7, "600 K": 24.0, "1000 K": 24.6}, "isochoric_specific_heat_at_298_K_J_per_g_K": 0.339, "mean_on_site_force_constant_N_per_m": {"Cd": 144, "O": 127}, "rms_displacement_along_one_axis_at_298_K_Å": {"Cd": 0.097, "O": 0.099}, "rms_displacement_along_one_axis_at_0_K_Å": {"Cd": 0.039, "O": 0.06}, "rms_displacement_by_axis_at_298_K_Å": {"Cd": {"c": 0.083, "perpendicular to c": 0.103}, "O": {"c": 0.094, "perpendicular to c": 0.102}}}, "measured": ["Measured on CdO (cubic, Fm-3m): Debye temperature 415 K.", "Measured on CdO (NaCl type, Fm-3m): Debye temperature 255 K (298 K, diffraction, X-ray Debye-Waller factors).", "Measured on CdO (B1, Fm-3m): heat capacity 43.43 J/(mol K) (298 K).", "Measured on CdO (B1, Fm-3m): heat capacity 21.71 J/(K·mol of atoms) (298 K).", "Measured on CdO (Fm-3m): heat capacity 43.43 J/(mol K).", "Measured on CdO (rocksalt, Fm-3m): highest zone-centre phonon 262 cm⁻¹ (infrared measurements).", "Measured on CdO (Fm-3m): standard entropy 54.81 J/(mol K) (298 K).", "Measured on CdO (Fm-3m): standard entropy 54.8 J/(mol K) (298.15 K, evaluated compilation).", "Measured on CdO (fcc, Fm-3m): standard entropy 54.8 J/(mol K) (298 K)."], "ground_state": {"method": "r²SCAN", "program": "dft", "energy_above_hull_meV_per_atom": 110, "magnetic_order": "none"}, "notes_on_the_results": {"notes": ["With so small a gap the electrons are smeared by 0.15 eV, as a metal's are, which can put some of them across it.", "The band gap in r²SCAN is too small for Born charges, so the LO–TO splitting is left out near Γ, and the top of each band of modes may be too low. So may the highest frequency, and any gap between the bands may be too wide or not be real.", "The zone's boundary is listed only where a wave doubles the cell. The softest mode there has 90% of its kinetic energy on Cd, and moves the atoms mostly perpendicular to c. Cd moves furthest.", "The spectrum has no gap wider than 6 cm⁻¹.", "The remaining notes are on the crystal's structure and ground state.", "The crystal lies 110 meV per atom above another structure of this formula, a measured one (COD 9006671) in space group Fm-3m."]}, "run_times": {"this_property": ["r²SCAN single point (8 atoms, 768 k-points): 11 s on 4 vCPUs (AMD EPYC).", "r²SCAN single point, 25 runs: from 14 s (8 atoms, 768 k-points) to 2.4 min (16 atoms, 900 k-points) on 16 vCPUs, summing to 23 min.", "phonopy, phonon spectrum and thermal properties from given force constants (8 atoms): 2 s on 4 vCPUs (AMD EPYC).", "phonopy, phonon density of states from given force constants (8 atoms): 1 s on 4 vCPUs (AMD EPYC).", "phonopy, phonon dispersion from given force constants (8 atoms): 1 s on 4 vCPUs (AMD EPYC).", "Together these used 6.1 vCPU-hours."]}}